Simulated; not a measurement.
{"formula": "ErBiW2O9", "space_group": "Pnma", "property": "the gap and the moments in a hybrid functional", "method": {"name": "a hybrid functional, starting from the crystal as relaxed in r²SCAN", "program": "dft", "settings": {"hybrid": "r2SCANh"}, "run_in": "r²SCANh", "as_run": ["The DFT code calculated the crystal as relaxed in r²SCAN, with no atom moved, in r²SCANh, which has 10% exact exchange at every range, with the rest of exchange and correlation from r²SCAN."], "in_general": "Bands and any moments are made self-consistent in the hybrid from the ground state's magnetic order, with atoms held and without spin–orbit coupling. The less a crystal screens, the more exact exchange it needs. In our tests against 125 nonmagnetic solids' measured gaps, HSE06 was mostly nearer where PBE0 gave under 5 eV, which averaged 0.5 too wide. PBE0 was nearer above. Beyond 6.5 eV both fell short. The DFT code gives the levels and the moments, and our own scripts find the band edges among them.", "caveats": ["The 4f electrons of Er are held in the core, so these bands lack their levels, some of which may really lie inside a gap.", "Spin–orbit coupling, which is left out, may narrow this gap. In our tests on 266 insulators with bismuth, pooled over methods from PBE and r²SCAN to hybrids and G₀W₀, it took 0.45 eV off the gap in the median, and up to 1.7.", "Our PAW files hold the 4f electrons of Er in the core, as those of a trivalent ion, so its 4f moments and levels are left out unless a method treats that shell by name."]}, "notes": ["The DFT code calculated the crystal as relaxed in r²SCAN, with no atom moved, in r²SCANh, which has 10% exact exchange at every range, with the rest of exchange and correlation from r²SCAN.", "The 4f electrons of Er are held in the core, so these bands lack their levels, some of which may really lie inside a gap."], "structure": {"cell": {"a": 31.866, "b": 5.627, "c": 3.935}, "sites": [["Er", "4c", 0.1678, 0.25, 0.2371], ["Bi", "4c", 0.0277, 0.25, 0.7872], ["W", "4c", 0.2937, 0.25, 0.2957], ["W", "4c", 0.4199, 0.25, 0.7906], ["O", "4c", 0.2387, 0.25, 0.229], ["O", "4c", 0.2975, 0.25, 0.7482], ["O", "4c", 0.426, 0.25, 0.2453], ["O", "8d", 0.0292, 0.5213, 0.2383], ["O", "8d", 0.1141, 0.5012, 0.2366], ["O", "8d", 0.1788, 0.0283, 0.7326]], "relaxed_in": "r²SCAN", "starting_structure": "a calculated one from the Materials Project"}, "values": {"band_gap_by_r²SCANh_in_eV": 4.03}, "notes_on_the_results": {"notes": ["Band gap (r²SCANh): 4.03 eV, indirect, from a point near k = (0, 0.4, 0.5) to Γ. The least direct gap is 4.23 eV, at a point near k = (0, 0.23, 0). Spin–orbit coupling, which is left out, may narrow this gap. In our tests on 266 insulators with bismuth, pooled over methods from PBE and r²SCAN to hybrids and G₀W₀, it took 0.45 eV off the gap in the median, and up to 1.7. r²SCAN's own gap is 3.27 eV, and its least direct gap is 3.50 eV. Here k is in the reciprocal axes of the conventional cell."]}, "run_times": {"this_calculation": ["r²SCANh single point with band energies (52 atoms, 18 k-points, bands at 10 k-points): 12 min on 32 vCPUs (AMD EPYC)."]}}